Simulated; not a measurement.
{"formula": "ZrCu", "space_group": "Cm", "property": "magnetic moments under pressure", "method": {"name": "r²SCAN, from cells of slightly less and more volume with the shape and atoms relaxed, at 0 K", "program": "dft", "known_error": "In our tests of r²SCAN on three strongly magnetic metals, the net moment's fall with pressure was within 12% of the measured one in two of them, but three times too small in YFe₂, and in 29 crystals whose d ln m/d ln V was 1 or more, another meta-GGA found no magnetic order in half, and typically differed by a factor of two in the rest."}, "caution": "Some of these results are doubtful; see the notes after them.", "structure": {"cell": {"a": 6.57, "b": 8.228, "c": 5.27, "beta": 102.96}, "sites": [["Zr", "2a", 0, 0, 0], ["Zr", "2a", 0.4974, 0, 0.0306], ["Zr", "4b", 0.1344, 0.2785, 0.6106], ["Cu", "2a", 0.3053, 0, 0.4727], ["Cu", "2a", 0.8922, 0, 0.4578], ["Cu", "4b", 0.2866, 0.2505, 0.1704]], "relaxed_in": "r²SCAN", "starting_structure": "a calculated one from the Materials Project"}, "values": {"log_moment_slope_with_log_volume": 11.0, "hydrostatic_bulk_modulus_GPa": 124}, "measured": ["Measured on Cu50Zr50 (amorphous): bulk modulus 121.5 GPa (ultrasonic velocity).", "Measured on Cu50Zr50 (amorphous): bulk modulus 101.2 GPa (metallic glass)."], "ground_state": {"method": "r²SCAN", "program": "dft", "energy_above_hull_meV_per_atom": 21, "magnetic_order": "ferromagnetic", "kind_of_order_is_decided_in_this_method": false}, "notes_on_the_results": {"notes": ["With 2% less and more volume (steps of 0.02 in ln V), and the shape and atoms relaxed, in the same magnetic order, the pressure changes by +2.58 and −2.39 GPa, which is a bulk modulus of 124 GPa. Each 1% of volume changes a by 0.43%, b by 0.26% and c by 0.34%, and the angles too.", "The integral of the spin density's size, which is 0.05 μB per atom, changes by −26.10% when squeezed and by +17.71% when stretched, so d ln m/d ln V is 10.95. The net moment changes by −0.024 and +0.016 μB per formula unit.", "Its elastic constants didn't settle whether the structure is mechanically stable, and these results are for it with its symmetry kept.", "The remaining notes are on the crystal's structure and ground state.", "The magnetic order is undecided, since the lowest states are too close to rank with confidence. DFT often gives a metal weak moments that the real one lacks, so this one's may not be real."]}, "run_times": {"this_property": ["r²SCAN relaxation in a fixed cell, 7 runs (8 atoms, 640 k-points, spin-polarised): from 81 s (2 steps) to 2.5 min (4 steps) on 16 vCPUs (AMD EPYC), summing to 13 min."]}}